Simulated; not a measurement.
{"formula": "Tl3Pu2HfSe6", "space_group": "C2/m", "property": "electric field gradients and quadrupole couplings", "method": {"name": "r²SCAN+rVV10", "program": "dft", "known_error": "In our tests on 74 crystals, none a known magnet or with a U, 83 quadrupole couplings lay typically 10% from the measured ones, but small ones can be far off, and in four salts with nearly degenerate d orbitals Fe's Mössbauer splittings were mostly 1.6 to 3 times too large."}, "notes": ["The gradients are for atoms at rest. Vzz is the tensor's principal value of largest size. A coupling is the size of eQVzz/h, for the isotope's tabulated quadrupole moment Q (Stone, IAEA, INDC(NDS)-0833, 2021). A site's number counts its element's sites in the structure's order.", "Spin–orbit coupling is left out, which can move the gradients at and beside Tl, Pu and Hf. In our tests it moved some heavy elements' by next to nothing, and Bi's in Bi₂Se₃ by over half.", "At Tl1, Tl2, Se1 and Se2, a coarser mesh of k-points may change the gradient by up to a quarter, or by 0.04 × 10²¹ V/m² where it is small.", "We haven't compared a gradient at Tl1 and Tl2 with measurement, so the known error doesn't cover it.", "The gradients are those of the magnetic state, whose order, uneven filling of the orbitals or slight distortion can give a site a gradient or an asymmetry that the structure's symmetry forbids. Where it makes a site's atoms differ, the largest is given. An NQR line leaves out the hyperfine field of that order, which would split it.", "The remaining notes are on the crystal's structure and ground state.", "A partly filled 5f shell has several states in r²SCAN, and a calculation can end in one that is up to 0.1 eV per atom above the lowest, with another gap and another ranking of the magnetic orders. In our tests, r²SCAN's volumes for metals with moments on plutonium ran from 6% too small to 10% too large.", "The ground state's moments on plutonium are the spins alone, without the orbital moments that spin–orbit coupling brings. The real moments on plutonium, and their order, may be quite different, and in many such metals they vanish.", "DFT can miss strong correlation in the 5f bands of plutonium, so the real states at the Fermi level may be quite different.", "r²SCAN+rVV10 can give a metal moments that are too large, or that the real one lacks, and can choose the wrong order."], "caution": "Some of these results are doubtful; see the notes after them.", "structure": {"cell": {"a": 7.168, "b": 12.445, "c": 7.993, "beta": 107.4}, "sites": [["Tl", "2a", 0, 0, 0], ["Tl", "4g", 0, 0.3263, 0], ["Pu", "4h", 0, 0.1651, 0.5], ["Hf", "2d", 0, 0.5, 0.5], ["Se", "4i", 0.263, 0, 0.7115], ["Se", "8j", 0.2214, 0.3462, 0.7024]], "relaxed_in": "r²SCAN+rVV10", "starting_structure": "a calculated one from the Alexandria database"}, "values": {"sites": {"Tl1": {"Vzz_1e21_V_per_m2": 9.25, "asymmetry": 0.81}, "Tl2": {"Vzz_1e21_V_per_m2": -6.66, "asymmetry": 0.12}, "Pu": {"Vzz_1e21_V_per_m2": null}, "Hf": {"Vzz_1e21_V_per_m2": 4.58, "asymmetry": 0.82, "Vzz_axis": "at 76° to its shortest bond (to Se)", "isotope": "177Hf", "quadrupole_coupling_size_MHz": 373, "highest_NQR_line_MHz": 74.2}, "Se1": {"Vzz_1e21_V_per_m2": 4.9, "asymmetry": 0.61}, "Se2": {"Vzz_1e21_V_per_m2": 3.71, "asymmetry": 0.27}}}, "ground_state": {"method": "r²SCAN+rVV10", "program": "dft", "energy_above_hull_meV_per_atom": 31, "magnetic_order": "ferromagnetic", "kind_of_order_is_decided_in_this_method": false}, "notes_on_the_results": {"notes": ["In 10²¹ V/m², Vzz comes out as −13.3 (asymmetry 0.84) at Pu. That isn't given as a value, since the f shell may be partly filled, and this calculation can't be relied on for which of its orbitals are filled.", "Where the asymmetry is near 1, Vzz's sign and axis say little.", "The remaining notes are on the crystal's structure and ground state.", "The magnetic order is undecided, since the lowest states are too close to rank with confidence."]}, "run_times": {"this_property": ["r²SCAN+rVV10 single point with electric field gradients, 2 runs (12 atoms, spin-polarised): 6.0 min (294 k-points) and 19 min (525 k-points) on 32 vCPUs (Intel Xeon)."]}}